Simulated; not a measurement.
{"series": "Y adatoms on faces of W", "what_changes": "the face", "about": "These values are gathered from the members' own records, and the series may have further members that aren't given here. A pair of members is compared in the methods that have both. The methods disagree on it if two put it in opposite orders, each by more than any stated margin, and it's otherwise too close to tell if one is within that margin. Signs are counted likewise. A percentage is null where the mean size is within the margin. Agreement between methods doesn't show that they're right.", "quantities": [{"quantity": "barrier for hopping, in the easiest direction, in eV", "methods_and_checks": ["Plane-wave PAW in the DFT code. Sites and paths were searched on a learned potential that was corrected to each member's first method, and were converged in every semilocal one, while any hybrid's values are single points. A barrier for hopping is the highest saddle on the lowest route that was found from the adatom's lowest site to a copy of it, less that site's energy. On flat faces, mostly of metals, r²SCAN+rVV10's barriers have a median error of 26% against 87 measurements, which misses our mark of 20%."], "members": [{"member": "W(100)", "note": "Its own record lists a doubt.", "r²SCAN+rVV10": 0.718, "PBEsol": 0.865, "RPBE": 0.705}, {"member": "W(110)", "r²SCAN+rVV10": 0.286, "PBEsol": 0.302, "RPBE": 0.286}, {"member": "W(211)", "note": "Its own record lists a doubt.", "PBEsol": 0.32, "r²SCAN+rVV10": 0.318, "RPBE": 0.304}], "agreement": {"margin": 0.02, "all methods": {"on_each_member's_sign": {"agree": 3, "disagree": 0}, "on_each_pair's_order": {"agree": 2, "disagree": 0, "too_close_to_tell": 1}}, "PBEsol against r²SCAN+rVV10": {"on_each_member's_sign": {"agree": 3, "disagree": 0}, "on_each_pair's_order": {"agree": 2, "disagree": 0, "too_close_to_tell": 1}, "mean_difference": 0.055, "mean_absolute_difference_as_percent_of_the_mean_size": 12.5, "mean_absolute_difference_in_changes_between_members_as_percent_of_their_mean_size": 33.6}, "RPBE against r²SCAN+rVV10": {"on_each_member's_sign": {"agree": 3, "disagree": 0}, "on_each_pair's_order": {"agree": 2, "disagree": 0, "too_close_to_tell": 1}, "mean_difference": -0.009, "mean_absolute_difference_as_percent_of_the_mean_size": 2.0, "mean_absolute_difference_in_changes_between_members_as_percent_of_their_mean_size": 3.2}}}, {"quantity": "barrier for hopping, in any other direction, in eV", "methods_and_checks": ["Plane-wave PAW in the DFT code. Sites and paths were searched on a learned potential that was corrected to each member's first method, and were converged in every semilocal one, while any hybrid's values are single points. A barrier for hopping is the highest saddle on the lowest route that was found from the adatom's lowest site to a copy of it, less that site's energy. On flat faces, mostly of metals, r²SCAN+rVV10's barriers have a median error of 26% against 87 measurements, which misses our mark of 20%."], "members": [{"member": "W(100)", "note": "Its own record lists a doubt.", "r²SCAN+rVV10": 1.053, "PBEsol": 1.117, "RPBE": 1.01}, {"member": "W(211)", "note": "Its own record lists a doubt.", "PBEsol": 2.157, "r²SCAN+rVV10": 2.121, "RPBE": 1.955}], "agreement": {"margin": 0.02, "all methods": {"on_each_member's_sign": {"agree": 2, "disagree": 0}, "on_each_pair's_order": {"agree": 1, "disagree": 0}}, "PBEsol against r²SCAN+rVV10": {"on_each_member's_sign": {"agree": 2, "disagree": 0}, "on_each_pair's_order": {"agree": 1, "disagree": 0}, "mean_difference": 0.05, "mean_absolute_difference_as_percent_of_the_mean_size": 3.2, "mean_absolute_difference_in_changes_between_members_as_percent_of_their_mean_size": 2.6}, "RPBE against r²SCAN+rVV10": {"on_each_member's_sign": {"agree": 2, "disagree": 0}, "on_each_pair's_order": {"agree": 1, "disagree": 0}, "mean_difference": -0.104, "mean_absolute_difference_as_percent_of_the_mean_size": 6.6, "mean_absolute_difference_in_changes_between_members_as_percent_of_their_mean_size": 11.5}}}, {"quantity": "adsorption energy, in eV", "methods_and_checks": ["Plane-wave PAW in the DFT code. Sites and paths were searched on a learned potential that was corrected to each member's first method, and were converged in every semilocal one, while any hybrid's values are single points. An adsorption energy is from the clean slab and the free atom, and is negative where the atom binds. Against 26 measured adsorption energies of metal atoms, nearly all on metals, r²SCAN+rVV10's median error is 26% (0.53 eV; always guessing the measured median gives 15%), and it binds too strongly in 21. That misses our mark of 10%."], "members": [{"member": "W(100)", "note": "Its own record lists a doubt.", "r²SCAN+rVV10": -5.492, "PBEsol": -5.83, "RPBE": -4.761}, {"member": "W(110)", "r²SCAN+rVV10": -5.517, "PBEsol": -5.682, "RPBE": -4.784}, {"member": "W(211)", "note": "Its own record lists a doubt.", "PBEsol": -6.18, "r²SCAN+rVV10": -5.992, "RPBE": -5.183}], "agreement": {"margin": 0.02, "all methods": {"on_each_member's_sign": {"agree": 3, "disagree": 0}, "on_each_pair's_order": {"agree": 2, "disagree": 1}}, "PBEsol against r²SCAN+rVV10": {"on_each_member's_sign": {"agree": 3, "disagree": 0}, "on_each_pair's_order": {"agree": 2, "disagree": 1}, "mean_difference": -0.23, "mean_absolute_difference_as_percent_of_the_mean_size": 4.1, "mean_absolute_difference_in_changes_between_members_as_percent_of_their_mean_size": 34.6}, "RPBE against r²SCAN+rVV10": {"on_each_member's_sign": {"agree": 3, "disagree": 0}, "on_each_pair's_order": {"agree": 3, "disagree": 0}, "mean_difference": 0.758, "mean_absolute_difference_as_percent_of_the_mean_size": 13.4, "mean_absolute_difference_in_changes_between_members_as_percent_of_their_mean_size": 15.6}}}]}